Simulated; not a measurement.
{"formula": "La2YAg", "space_group": "P4mm", "property": "orbital make-up of the electronic states", "method": {"name": "r²SCAN, with Löwdin's projections of the states", "program": "our DFT code", "known_error": "In our tests on 61 crystals, our DFT code and VASP agreed within 0.05 eV on a centre and 1 point on a share nine times in ten, but another choice of orbitals often changes a share by 10 to 60% of itself, and typically moves a centre by 0.1 eV, or by 0.3 for an early metal's d and 0.7 for a metal's p."}, "notes": ["Our DFT code projects the states on free atoms' orbitals, made orthogonal by Löwdin's method, and our own script averages over energy, so counts and shares are approximate.", "A shell's centre is the mean energy of the middle 80% of its filled states, over all its element's atoms, and its marks are the means around their 10% and 90% points. Its count includes its share of the bonds, so a formally empty shell has one too.", "Energies are from the Fermi level, and states are counted down to −12 eV, or −17 for La 5d and Y 4d. A shell may have gaps between its marks, so its centre is a mean and needn't be a level. Weight in a distant band can pull a mark far out, and the centre too.", "Densities of states are of both spins, and are converged to about 5%, except beside narrow peaks and in dips. Those at the Fermi level are averaged over about 0.1 eV, so beside a steep edge they take in its tail.", "The rest of the states lies in shells that aren't named, such as most elements' outer s, or in no orbital, as between the atoms. Most metals' empty p shells aren't projected on, so their neighbours' counts and shares take in part of that weight.", "The d shells of La and Y are wide enough to take in part of the neighbours' states, so their weight in the filled states and at the Fermi level can be too high.", "The f shell of La is empty in the free atom, so its count is mixed in from other states, and its weight in the filled states and at the Fermi level depends much on the projection.", "The remaining notes are on the crystal's structure and ground state.", "r²SCAN can give a metal moments that are too large, or that the real one lacks, and can choose the wrong order."], "structure": {"cell": {"a": 3.729, "c": 8.989}, "sites": [["La", "1a", 0, 0, 0], ["La", "1b", 0.5, 0.5, 0.2995], ["Y", "1a", 0, 0, 0.5856], ["Ag", "1b", 0.5, 0.5, 0.7681]], "relaxed_in": "r²SCAN", "starting_structure": "a calculated one from the Alexandria database"}, "values": {"filled_shells": {"La 5d": {"electrons_per_atom": 2.3, "centre_eV": -0.99, "lower_mark_eV": -2.7, "upper_mark_eV": -0.2}, "La 4f": {"electrons_per_atom": 0.1, "centre_eV": -0.68, "lower_mark_eV": -2.4, "upper_mark_eV": -0.1}, "Y 4d": {"electrons_per_atom": 2.0, "centre_eV": -1.23, "lower_mark_eV": -4.1, "upper_mark_eV": -0.2}, "Ag 4d": {"electrons_per_atom": 9.7, "centre_eV": -5.05, "lower_mark_eV": -5.3, "upper_mark_eV": -4.8}}, "states_at_the_fermi_level_per_eV_per_atom": 0.84, "mean_states_per_eV_per_atom_in_ranges_from_the_fermi_level": {"−1.5 to 0 eV": 1.07, "−0.3 to 0 eV": 0.95, "0 to 0.3 eV": 0.78, "0 to 1.5 eV": 1.24}, "shares_at_the_fermi_level_percent": {"La 5d": 52, "Y 4d": 23, "La 4f": 6, "Ag 4d": 1, "the rest": 18}, "states_at_the_fermi_level_per_eV_per_atom_of_its_element": {"La 5d": 0.87, "La 4f": 0.097, "Y 4d": 0.79, "Ag 4d": 0.049}}, "ground_state": {"method": "r²SCAN", "program": "our DFT code", "energy_above_hull_meV_per_atom": 14, "magnetic_order": "antiferromagnetic"}, "notes_on_the_results": {"notes": ["Within 1.5 eV of the Fermi level the density of states, per eV and atom and averaged over about 0.1 eV, is highest (1.92) at the upper end of that range. Within 1.5 eV of the Fermi level it is lowest (0.74) at +0.15 eV."]}, "run_times": {"this_property": ["Our DFT code, r²SCAN single point with density of states, 2 runs (8 atoms, 300 k-points, 1,296-point k-mesh for the density of states, spin-polarised): 1.8 to 4.0 min each on 16 vCPUs (AMD EPYC)."]}}